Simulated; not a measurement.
{"formula": "Mn6AlSi", "space_group": "P4/mmm", "property": "magnetic moments under pressure", "method": {"name": "r²SCAN, from cells of slightly less and more volume with the shape and atoms relaxed, at 0 K", "program": "dft", "known_error": "In our tests of r²SCAN on three strongly magnetic metals, the net moment's fall with pressure was within 12% of the measured one in two of them, but three times too small in YFe₂, and in 29 crystals whose d ln m/d ln V was 1 or more, another meta-GGA found no magnetic order in half, and typically differed by a factor of two in the rest."}, "notes": ["r²SCAN can give V, Cr or Mn moments that are too large, or that the real metal lacks, and may then make it far too soft. In one test, on ten metals in which a third or more of the atoms were of those elements and had at least 1 μB, three bulk moduli were 24 to 43% below the measured ones, and the rest within 18%.", "The remaining notes are on the crystal's structure and ground state.", "r²SCAN can give a metal moments that are too large, or that the real one lacks, and can choose the wrong order.", "r²SCAN's large moments on Mn made several metals' volumes over 5% too large in our tests."], "caution": "The crystal's structure or ground state is in some doubt; see the notes after the results.", "values": {"log_moment_slope_with_log_volume": 1.03, "hydrostatic_bulk_modulus_GPa": 105}, "structure": {"cell": {"a": 3.698, "c": 7.65}, "sites": [["Mn", "1a", 0, 0, 0], ["Mn", "1b", 0, 0, 0.5], ["Mn", "4i", 0, 0.5, 0.2557], ["Al", "1c", 0.5, 0.5, 0], ["Si", "1d", 0.5, 0.5, 0.5]], "relaxed_in": "r²SCAN", "starting_structure": "a guess, made by putting other elements into another crystal's structure, and relaxing or resizing it with learned potentials"}, "ground_state": {"method": "r²SCAN", "program": "dft", "energy_above_hull_meV_per_atom": 48, "magnetic_order": "ferrimagnetic", "kind_of_order_is_decided_in_this_method": false}, "notes_on_the_results": {"notes": ["With 2% less and more volume (steps of 0.02 in ln V), and the shape and atoms relaxed, in the same magnetic order, the pressure changes by +2.21 and −2.00 GPa, which is a bulk modulus of 105 GPa. Each 1% of volume changes a by 0.36% and c by 0.28%.", "The integral of the spin density's size, which is 2.48 μB per atom, changes by −2.09% when squeezed and by +2.04% when stretched, so d ln m/d ln V is 1.03. The net moment changes by +0.009 and −0.002 μB per formula unit.", "The remaining notes are on the crystal's structure and ground state.", "The magnetic order is undecided, since the lowest states are too close to rank with confidence.", "In its magnetic order, a distortion shifts atoms by up to 0.02 Å, which is averaged out in the structure that is given."]}, "run_times": {"this_property": ["r²SCAN relaxation in a fixed cell, 6 runs (8 atoms, 880 k-points, spin-polarised): from 12 s (1 step) to 23 s (3 steps) on 16 vCPUs (AMD EPYC), summing to 1.9 min."]}}